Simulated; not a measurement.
{"formula": "Rb2TeI2Br4", "space_group": "I4/m", "property": "effective masses", "method": {"name": "r²SCAN+rVV10 without spin–orbit coupling or phonons, as the bare bands' conductivity masses, averaged over each edge's carriers at 300 K", "program": "The DFT code and BoltzTraP2 26.3.1", "known_error": "In our tests against HSE06 with spin–orbit coupling, r²SCAN's mean masses were 8% off for the electrons of 12 semiconductors and 13% off for the holes of nine, which were mostly too light."}, "notes": ["A carrier's mass is the harmonic mean over directions.", "The distance to the next band is the least at one k-point, among the states within 0.1 eV of the edge.", "Spin–orbit coupling on its heavy atoms can change the masses markedly.", "Coordinates of k are in the reciprocal axes of the conventional cell.", "The remaining notes are on the crystal's structure and ground state.", "The gap of a halide in r²SCAN+rVV10 is typically 25 to 35% too narrow, by our tests.", "With spin–orbit coupling a gap in r²SCAN+rVV10 is usually too narrow, so it needn't be nearer the real one than the gap without."], "values": {"electron_mass_mₑ": 0.52, "electron_masses_by_direction_mₑ": {"in the ab plane": 0.69, "along c": 0.36}, "electron_density_of_states_mass_mₑ": 1.4, "effective_density_of_conduction_states_at_300_K_per_cm3": 4e+19, "conduction_bottom_at": "zone-boundary point k = (0.5, 0, 0.5)", "distance_to_the_next_conduction_band_eV": 0.87, "hole_mass_mₑ": 1.2, "hole_masses_by_direction_mₑ": {"in the ab plane": 2.1, "along c": 0.66}, "hole_density_of_states_mass_mₑ": 1.4, "effective_density_of_valence_states_at_300_K_per_cm3": 4.1e+19, "valence_top_at": "zone-boundary point k = (0, 0, 1)", "distance_to_the_next_valence_band_eV": 0.71}, "structure": {"cell": {"a": 7.614, "c": 11.49}, "sites": [["Rb", "4d", 0, 0.5, 0.25], ["Te", "2a", 0, 0, 0], ["I", "4e", 0, 0, 0.2562], ["Br", "8h", 0.1963, 0.2982, 0]], "relaxed_in": "r²SCAN+rVV10", "starting_structure": "a calculated one, made by putting other elements into a structure from the Materials Project or the Crystallography Open Database and relaxing it with the learned potential PET-OMat"}, "ground_state": {"method": "r²SCAN+rVV10", "program": "dft", "energy_above_hull_meV_per_atom": 4, "magnetic_order": "none"}, "run_times": {"this_property": ["r²SCAN+rVV10 single point with band energies (9 atoms, 3×3×3 k-mesh, bands at 34 k-points): 19 s on 4 vCPUs (Intel Xeon).", "r²SCAN+rVV10 single point with band energies, 5 runs (9 atoms, 3×3×3 k-mesh): from 11 s (bands at 106 k-points) to 21 s (bands at 320 k-points) on 16 vCPUs (Intel Xeon), summing to 75 s.", "BoltzTraP2, band interpolation and Boltzmann transport (9 atoms, 3 bands, 596 irreducible k-points): 16 s on 4 vCPUs (AMD EPYC).", "Together these used 22 vCPU-minutes."]}}